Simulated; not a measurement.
{"film": "amorphous InGaZnO₄ (cooled at 3 K/ps)", "defect": "one added O", "series": "Added O atoms in amorphous InGaZnO₄ (cooled at 3 K/ps), from site to site", "method": "Plane-wave PAW DFT in our DFT code, at the one k-point (¼, ¼, ¼) and at the film's own fixed lattice. r²SCAN found the structures, with the middle of a smooth cutoff at 330 eV in the searches and then at 540 eV. HSE06, DD-PBE0 and HISS are single points at those structures, at 510 eV. DD-PBE0 has 1/ε∞ = 0.275 of exact exchange, by the film's calculated ε∞, and HISS is a double range-separated hybrid. An even number of electrons was relaxed without spin, and then tested for a lower magnetic state in r²SCAN, but in the hybrids only at a peroxide's saddles with a narrow gap. \"HSE06, relaxed\" is no single point, but has each structure converged again in HSE06. At each charge DFT relaxed starting structures about the site. Where a first round of those gave a form of the wanted sort, with an even number of electrons, a learned potential proposed more. The lowest form of that sort was taken, which needn't be the lowest in the cell. Where hops were searched, it then settled, step by step, into any lower minimum that it reaches with its charge kept, either over less than 0.2 eV or, if that minimum is no hop away, by a way no higher than its lowest hop. The film wasn't annealed about it. At −2 the added O is an oxide ion like the rest, and is taken to be the one that is left over when all O are matched to the perfect film's sites by the least movement. At 0 two O are bonded, as a peroxide. The first starts lay within about 3.5 Å of the chosen O, and were followed wherever they relaxed to. The charge −1, which has one hole within 4.2 Å of the added O, was searched from their forms. A single hole counts as trapped if two atoms have at least 0.45 of its spin in r²SCAN, by Hirshfeld's moments. r²SCAN tends to spread a hole, and to distort the film too little about it. It may find none where a hybrid would, and the hybrids' single points may bind one too weakly. That, or a missed form, would make the correlation energy U too low. So a hole was also relaxed in HSE06 directly, with the metals pushed back from one O near the defect, and the spin set there. It began from r²SCAN's lowest minimum, or from the form with no hole, and r²SCAN's starts may include its result. In \"HSE06, relaxed\", levels and comparisons between sites take the lower of the two forms, unless that hole went over 4.2 Å away. Where it's over 0.1 eV the lower, those comparisons leave out the other methods' values that involve this charge, as a film's means always do. They leave out those values in every method where HSE06's hole didn't stay at the defect, and r²SCAN's lies over 0.2 eV above one that spread or went elsewhere. A formation energy has the Fermi level at the same method's conduction edge, counts O from ½O₂ at rest, and has Kumagai and Oba's correction for a charge's images. A level (q/q′) is the Fermi level at which those charges' lowest forms tie. Unless they say otherwise, levels are counted from the same method's conduction edge in the perfect cell, with its atoms at rest, so a positive one is in the band. The valence edge is that cell's highest filled level, and a level under it means that the holes would rather be in the band. Two charges' forms may lie at different places, and what is calculated from both then includes the energy of that move. The edges are from a 2×2×2 mesh through Γ. Electrons that spread over more than a quarter of the atoms are the band's, and give no value. Atoms' charges and spins, lengths and harmonic wavenumbers are r²SCAN's, the last with all but the defect's own atoms held. A free energy adds the ideal gases, those atoms' modes and an O₂'s spin states, less the chosen O's three modes for each O of the film that those atoms include or replace, and no other change in the film's vibrations or edges. To see whether the glass itself had relaxed, each of r²SCAN's forms was undone and relaxed, which can miss a gain. A form one hop away wasn't, and may include one. It's the end of a hop that was recorded, and others may end lower. In, Ga and Zn count as bonded to O, F or N within 2.65, 2.35 and 2.5 Å, and to Cl within 0.35 more. Two anions are bonded within 2.1 Å, or 2.3 with Cl. A metal's count of O leaves out an added O₂. Its bond to O is broken or made if it passes that length by 0.15 Å on both sides. Coordinates are in Å from the middle of the defect's anions, or from the O that has most of a lone hole, as are a form's distances to the chosen site and to other forms. The film's change leaves out any atom that is added or taken out, with its bonds.", "film's_making": "The film is modelled by 8 cubic, periodic and stoichiometric cells of 168 atoms, with no surface and no hydrogen of their own. A learned potential cooled each from a melt, at 3 K/ps from 1,900 to 700 K, at no pressure. r²SCAN relaxed the cells to zero pressure, though a cube keeps a shear stress of about 1 GPa, and aged them: it put a vacancy (neutral, and +2) or a proton at each O, or a hydride beside each metal atom, relaxed, undid that and relaxed again, and kept any form that was over 0.04 eV lower with no O–O or metal–metal bond. A wider search can still find lower ones. A sputtered or ALD film isn't made so, and its structure may differ.", "known_errors": "At 30 sites of ten such defects in three compositions, r²SCAN's search was repeated with up to twice the starts and other random shakes. Of their 55 forms, 51 kept their energy within 0.05 eV. The other four differed by 0.3 to 0.5 eV (20 to 35% of r²SCAN's mean gap), two each way, so a search can miss a lower form. In cells four times as large, relaxed again in r²SCAN at the lower cutoff and with no new search, 55 formation energies moved by 0.13 eV, and 39 levels by 0.12 (root mean squares; both about 9% of that gap). Those of charged added O, of two holes and of two trapped electrons moved by up to 0.5. At the same structures, 16 r²SCAN levels differed in VASP by 0.04 eV, and 47 formation energies by 0.08 (root mean squares; 3 and 6% of that gap). From each method's conduction edge, 27 two-electron levels of added O, and of N, F or Cl in an O's place, lay on average 0.60 eV higher in r²SCAN than in the RPA with G₀W₀'s edge, and 0.42 higher in HSE06 (20 and 14% of G₀W₀'s gap). DD-PBE0's and HISS's differed from the RPA's by 2 and 4% of it (root mean squares).", "lab_check": "No energy or level of this defect in an amorphous film was compared with a measurement, so those and their trends with composition are unchecked. We found no sound measured energy of a peroxide of In, Ga or Zn. In crystals, the enthalpies of making Li₂O₂, SrO₂ and BaO₂ from their metals' oxides and O₂ were compared with measured ones, at 298 K and with r²SCAN's harmonic modes. HSE06's were too high by 0.29 eV for each added O (a root mean square; 49% of their size), which misses our bar of 0.2 eV, DD-PBE0's by 49%, HISS's by 41% and r²SCAN's by 27%. HSE06's changes between metals were off by 17% of the measured changes, within our bar of 50%. HSE06's gap of amorphous InGaZnO₄ is 21% under measured ones, and DD-PBE0's and HISS's are 8 to 9% over.", "cell": {"atoms": "In24 Ga24 Zn24 O96", "side_Å": 12.85, "film's_density_g/cm³": 5.88}, "site": "cell 3, site 72, an O that was chosen at random, apart from its cell's others", "cell's_gap_eV": {"r²SCAN": 1.47, "HSE06": 2.58, "DD-PBE0": 3.52, "HISS": 3.5, "HSE06, relaxed": 2.67}, "calculated_static_permittivity_in_the_correction": 12.8, "charges": [{"charge": "0", "starting_structures": "48", "it_is": "a peroxide ion", "bonds": ["O–O at 1.512 Å"], "its_anions": [{"atom": "O", "its_metals_(and_how_many_O_each_has)": "Ga at 1.89 Å (4 O), Zn at 2.01 Å (5 O), Ga at 2.27 Å (6 O)", "Bader_charge_e": -0.76}, {"atom": "O", "its_metals_(and_how_many_O_each_has)": "Ga at 1.96 Å (6 O), Zn at 2.26 Å (5 O)", "Bader_charge_e": -0.67}], "from_the_chosen_site_Å": 2.98, "film's_change": {"furthest_move": "O by 0.38 Å"}, "atoms_within_3.5_Å_xyz": "O -0.62 0.43 0.10; O 0.62 -0.43 -0.10; Ga 0.87 0.88 -1.55; Ga -1.92 -0.85 0.62; Zn 0.00 1.98 1.21; Zn 0.95 -1.08 2.03; O 1.67 2.16 -0.22; O 1.28 0.87 2.37; O 0.05 -0.42 -2.81; O -1.21 -1.21 2.31; Zn -0.60 -2.17 -1.91; O -1.69 -2.50 -0.20; O -0.43 2.18 -2.08; O 0.81 -2.95 1.33; O -3.42 -0.01 0.11", "its_own_atoms'_wavenumbers_cm⁻¹": [851, 552, 423, 325, 288, 190], "formation_energy_eV": {"r²SCAN": 1.03, "HSE06": 1.23, "DD-PBE0": 1.22, "HISS": 1.23, "HSE06, relaxed": 1.21}, "to_add_for_a_free_energy_eV": {"against": "0.2 bar of O₂"}}, {"charge": "−1", "starting_structures": "8", "its_anions": [{"atom": "O", "its_metals_(and_how_many_O_each_has)": "In at 2.13 Å (6 O), In at 2.17 Å (6 O), In at 2.34 Å (6 O)", "Bader_charge_e": -0.99, "spin": 0.51}], "atoms_with_at_least_0.1_of_the_hole's_spin": [{"atom": "O", "its_metals_(and_how_many_O_each_has)": "In at 2.13 Å (6 O), In at 2.17 Å (6 O), In at 2.34 Å (6 O)", "Bader_charge_e": -0.99, "spin": 0.51, "is_the_defect's_own_atom": true}, {"atom": "O", "its_metals_(and_how_many_O_each_has)": "In at 2.12 Å (6 O), In at 2.13 Å (6 O), In at 2.20 Å (6 O)", "Bader_charge_e": -1.05, "spin": 0.43, "from_the_first_Å": 2.21, "is_the_defect's_own_atom": false}], "from_the_chosen_site_Å": 3.08, "film's_change": {"furthest_move": "O by 1.09 Å", "move_over_0.5_Å": "1 O", "bonds_broken": "1 In–O and 1 Ga–O"}, "atoms_within_3.5_Å_xyz": "O 0.00 0.00 0.00; In -0.57 1.72 1.13; In -1.04 -1.27 -1.41; O -1.16 -1.72 0.74; In 0.95 -1.94 0.91; O 1.01 -2.21 -1.30; Ga 2.18 1.61 -0.58; O 2.79 -0.18 -0.44; O 1.17 1.64 -2.10; O 1.32 2.48 0.75; O 0.65 0.75 2.76; O -2.05 0.29 -2.31; O -1.20 2.83 -0.78; O -2.29 1.14 2.15", "formation_energy_eV": {"r²SCAN": 0.1, "HSE06": 0.21, "DD-PBE0": -0.23, "HISS": -0.43, "HSE06, relaxed": 0.18}, "of_which_the_images'_correction_in_r²SCAN_eV": 0.11, "the_hole_as_it_relaxed_in_HSE06_directly,_with_that_method's_lengths_and_spins": {"its_anions": [{"atom": "O", "its_metals_(and_how_many_O_each_has)": "In at 2.13 Å (6 O), In at 2.16 Å (6 O), In at 2.36 Å (6 O)", "spin": 0.56}], "atoms_with_at_least_0.1_of_the_hole's_spin": [{"atom": "O", "its_metals_(and_how_many_O_each_has)": "In at 2.13 Å (6 O), In at 2.16 Å (6 O), In at 2.36 Å (6 O)", "spin": 0.56, "is_the_defect's_own_atom": true}, {"atom": "O", "its_metals_(and_how_many_O_each_has)": "In at 2.11 Å (6 O), In at 2.12 Å (6 O), In at 2.19 Å (6 O)", "spin": 0.4, "from_the_first_Å": 2.17, "is_the_defect's_own_atom": false}], "from_the_chosen_site_Å": 3.07, "from_the_other_charges'_forms_Å": {"0": 5.2, "−2": 0.4}, "film's_change": {"furthest_move": "O by 1.05 Å", "move_over_0.5_Å": "1 O", "bonds_broken": "1 In–O and 1 Ga–O"}, "formation_energy_eV": {"HSE06, relaxed": 0.18}}}, {"charge": "−2", "starting_structures": "39", "it_is": "an oxide ion", "its_anions": [{"atom": "O", "its_metals_(and_how_many_O_each_has)": "In at 2.11 Å (6 O), Ga at 2.14 Å (5 O), In at 2.23 Å (6 O), In at 2.32 Å (6 O)", "Bader_charge_e": -1.28}], "from_the_chosen_site_Å": 3.08, "film's_change": {"furthest_move": "O by 1.17 Å", "move_over_0.5_Å": "2 O", "bonds_broken": "1 In–O and 1 Ga–O"}, "atoms_within_3.5_Å_xyz": "O 0.00 0.00 0.00; In -0.85 1.52 1.19; Ga 1.65 1.27 -0.46; In -1.32 -1.33 -1.21; In 0.54 -2.02 1.01; O -1.55 -1.95 0.81; O 2.63 -0.37 -0.42; O 1.02 2.36 0.88; O 0.84 1.57 -2.09; O 0.70 -2.37 -1.20; O 0.31 0.57 2.86; O -1.52 2.70 -0.70; O -2.40 0.16 -2.19; Ga 2.41 -1.73 -1.70", "its_own_atoms'_wavenumbers_cm⁻¹": [526, 424, 322], "highest_filled_Kohn–Sham_level,_where_it's_over_the_valence_edge_and_lies_at_the_defect,_from_the_conduction_edge_eV": {"HSE06": -2.05, "DD-PBE0": -2.99, "HISS": -2.97, "HSE06, relaxed": -2.08}, "formation_energy_eV": {"r²SCAN": -0.53, "HSE06": -0.73, "DD-PBE0": -1.58, "HISS": -1.84, "HSE06, relaxed": -0.79}, "of_which_the_images'_correction_in_r²SCAN_eV": 0.44, "to_add_for_a_free_energy_eV": {"against": "0.2 bar of O₂", "100 °C": 0.38}}], "between_the_charges'_forms_in_r²SCAN_Å": {"0 and −1": 5.2, "0 and −2": 5.1, "−1 and −2": 0.4}, "levels_from_the_conduction_edge_eV": {"(0/−2)": {"r²SCAN": -0.78, "HSE06": -0.98, "DD-PBE0": -1.4, "HISS": -1.53, "HSE06, relaxed": -1.0}, "(0/−1)": {"r²SCAN": -0.93, "HSE06": -1.01, "DD-PBE0": -1.45, "HISS": -1.66, "HSE06, relaxed": -1.03}, "(−1/−2)": {"r²SCAN": -0.63, "HSE06": -0.94, "DD-PBE0": -1.35, "HISS": -1.41, "HSE06, relaxed": -0.97}}, "those_levels_over_the_valence_edge_eV": {"(0/−2)": {"r²SCAN": 0.69, "HSE06": 1.61, "DD-PBE0": 2.12, "HISS": 1.96, "HSE06, relaxed": 1.66}, "(0/−1)": {"r²SCAN": 0.54, "HSE06": 1.57, "DD-PBE0": 2.07, "HISS": 1.83, "HSE06, relaxed": 1.64}, "(−1/−2)": {"r²SCAN": 0.84, "HSE06": 1.64, "DD-PBE0": 2.18, "HISS": 2.09, "HSE06, relaxed": 1.69}}, "correlation_energy_U,_the_second_electron's_level_less_the_first's_eV": {"r²SCAN": 0.3, "HSE06": 0.07, "DD-PBE0": 0.1, "HISS": 0.25, "HSE06, relaxed": 0.06}, "stablest_of_these_charges_at_the_conduction_edge,_before_any_hop": {"r²SCAN": "−2", "HSE06": "−2", "DD-PBE0": "−2", "HISS": "−2", "HSE06, relaxed": "−2"}, "those_methods_agree_on_it": true, "note_on_the_runs": "A run of rough relaxations has up to four, with the time of all and the steps of the longest.", "run_times": ["rough r²SCAN relaxations of a search, in our DFT code, 35 runs (168 to 169 atoms): 116 to 1,833 s each on 4 vCPUs (AMD EPYC, Intel Xeon).", "relaxations with a learned potential, and not DFT, 2 runs (169 atoms): 6 to 8 s each on one shared H100.", "r²SCAN relaxation and single point, in our DFT code, 4 runs (168 to 169 atoms): 168 to 405 s each on 8 vCPUs (AMD EPYC, Intel Xeon).", "single points in HSE06, DD-PBE0, HISS, with the search for lower states, in our DFT code, 3 runs (169 atoms): 58 to 115 s each on one H100.", "HSE06 relaxation and single point, in our DFT code, 4 runs (169 atoms): 23 to 56 s each on one H100.", "r²SCAN force constants by finite differences, in our DFT code, 3 runs (168 to 169 atoms): 272 to 799 s each on 8 vCPUs (AMD EPYC, Intel Xeon).", "the molecule O₂ in each method, in our DFT code (2 atoms): 256 s on 8 vCPUs (AMD EPYC).", "rough r²SCAN relaxations of a search, in our DFT code (168 atoms): 49 s on 8 vCPUs (AMD EPYC).", "single points in HSE06, DD-PBE0, HISS, with the search for lower states, in our DFT code (168 atoms): 37 s on one H200.", "HSE06 relaxation and single point, in our DFT code (168 atoms): 23 s on one H200.", "single points in r²SCAN, HSE06, DD-PBE0, HISS, with the search for lower states, in our DFT code (168 atoms): 117 s on one H200.", "single points in HSE06, with the search for lower states, in our DFT code (168 atoms): 40 s on one H200."]}